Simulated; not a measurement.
{"property": "adsorption energy", "adsorbate": "SiMe3(NMe2)", "adsorbate_name": "(dimethylamino)trimethylsilane", "adsorbate_formula": "C5H15NSi", "surface": "bare Cu₂O(111)", "series": ["Adsorption of trimethylsilyl compounds, Me3SiX, on bare Cu₂O(111), changing the group X", "Adsorption of SiMe3(NMe2) on bare oxides, changing the oxide"], "definition": "The energy of the slab with one adsorbate, less those of the relaxed clean slab and the free adsorbate, so that a negative one means binding. It has no zero-point, thermal or spin–orbit term.", "method": "Plane-wave PAW DFT in our DFT code, with a dipole correction and Gaussian smearing of 0.01 eV, extrapolated to none. r²SCAN+rVV10 relaxed the slabs at a cutoff of 570 eV with the Γ point. rev-vdW-DF2, RPBE-D3, HSE06-D3 and ωB97M-V are self-consistent single points on those structures, at 510 eV (570 for ωB97M-V). D3 is the dftd3 library's, with zero damping for RPBE and Becke–Johnson damping for HSE06. VASP 6.6.1 repeated the main single points at 600 eV, from two starts of the spins and with a free moment. The free adsorbate is in a box, at Γ, relaxed from a conformer that the learned potential OrbMol chose. Our DFT code's cutoffs are the middle of a smooth edge, and its single points have its search for lower electronic states. The slab's runs have no spin, and that with the adsorbate was tested for a magnetic state.", "slab": "The slab was cut from the bulk crystal, with 4 trilayers, of which the lowest 2 are held. Its back is bare and relaxed. Its cell has 32 O and 64 Cu, and one adsorbate on one side, which is 0.81 per nm².", "search": "The learned potential PET-MAD with D3 and another learned potential proposed poses from 240 starts and 48 further moves. DFT took a few steps in 10 trials, and went on to relax 5. The search was for the whole molecule, and didn't look for its reactions, whose products may lie much lower. Starts were put in contact, so a barrier may lie between the gas and a structure here.", "known_errors": "Against 25 measured energies of small molecules on bare MgO, TiO₂ and ZnO, r²SCAN+rVV10 passed our check. It missed them by 0.12 eV on average (20% of their mean), always binding too strongly, and changes between like cases by 0.08 eV (23%). The other methods' errors in the energies were 9% in rev-vdW-DF2, 17% in RPBE-D3, 24% in HSE06-D3 and 19% in ωB97M-V. None of those adsorbates had Si, so this case counts as unchecked. In 76 adsorptions of molecules on silicon and, less often, its oxide and nitride, mostly weak ones, the mean differences from our values corrected to CCSD(T) were 8% (0.05 eV) for r²SCAN+rVV10, 10% for rev-vdW-DF2, 12% for ωB97M-V, 15% for RPBE-D3 and 17% for HSE06-D3. In 70 random cases, two searches that were at least as thorough as this one differed by over 0.05 eV in five (by up to 1.2 eV, or about 50%), and in a sixth only one of them found a minimum with the molecule whole. So a lower structure is missed in a few per cent or more. In 25 cases, 1.3 to 2 times the area moved the energy by 0.02 eV on average (1%), and 0.19 at most. In 27 cases on nine crystalline faces, a slab half as thick again moved it by 0.01 eV on average (1%) and 0.08 at most, but on rutile TiO₂(110) the thickness moved it by up to 0.3 eV (12%).", "notes": ["This is the stoichiometric face, whose singly bonded Cu have sunk sideways, 1.6 Å from their sites, and move easily. A face without them may be more stable, and wasn't tried.", "The energies here count from a higher, metastable form."], "adsorption_energy_eV": {"r²SCAN+rVV10": -1.8, "rev-vdW-DF2": -1.58, "RPBE-D3": -1.94, "HSE06-D3": -1.92, "ωB97M-V": -1.92, "r²SCAN+rVV10 in VASP": -1.82}, "agreement": "The 5 functionals agree on the sign. They span 0.36 eV, or 20% of r²SCAN+rVV10's value.", "log10_of_the_desorption_rate_per_s": {"about": "Only an estimate, which takes the binding energy for the barrier. Its prefactor of 1e16 per second is assumed, and could be off by two or three powers of ten. Each 0.1 eV of error in the energy is about another, and r²SCAN+rVV10 mostly binds too strongly, so the true rate is probably higher, and may lie outside the range. A reaction may come first.", "150 °C": {"r²SCAN+rVV10": -5, "range_over_the_functionals": [-7, -3]}, "300 °C": {"r²SCAN+rVV10": 0, "range_over_the_functionals": [-1, 2]}}, "in_r²SCAN+rVV10": {"geometry": {"about": "A bond here is a distance within 0.4 Å of the sum of two covalent radii, or 0.3 Å with H.", "binding": "Its N is bonded to 1 Cu of the surface.", "bonds_to_the_surface": {"adsorbate N (which had bonds to 2 C and 1 Si) to surface Cu (which had bonds to 1 O)": {"ang": [1.97], "bond_index_ICOBI": [0.35]}}, "height_of_its_lowest_N_over_the_outermost_O_ang": 1.75, "its_most_changed_bonds_free_and_adsorbed_ang": {"Si–N": [[1.735, 1.837]], "C–N": [[1.449, 1.494], [1.449, 1.491]], "Si–C": [[1.869, 1.855], [1.869, 1.857], [1.877, 1.874]]}, "angles_free_and_adsorbed_deg": {"at its bonded N": [[111.6, 120.0, 120.1], [107.5, 108.1, 108.4]]}, "largest_move_in_the_slab_but_for_H_ang": {"Cu": 1.86}, "shortest_distance_to_its_periodic_images_ang": 6.54}, "parts_of_the_energy_eV": {"straining_the_slab": 0.6, "straining_the_adsorbate": 0.32, "joining_the_two_in_those_shapes": -2.72}, "rVV10's_term_within_the_whole_eV": -0.53, "bader_charges_e": {"net_on_the_adsorbate's_atoms": 0.12, "at_its_closest_bonds_before_and_after": {"adsorbate N (which had bonds to 2 C and 1 Si)": [-1.51, -1.39], "surface Cu (which had bonds to 1 O)": [0.32, 0.55]}}, "dipole_of_the_free_adsorbate_debye": 0.21, "shift_of_the_vacuum_level_on_adsorption_eV": -1.2, "other_relaxed_structures": [{"binding": "1 of its C is bonded to 1 Cu of the surface; 1 of its H is bonded to 1 Cu of the surface.", "closest_bonds": ["adsorbate C (which had bonds to 3 H and 1 Si) to surface Cu (which had bonds to 1 O), 2.23 Å", "adsorbate H (which had bonds to 1 C) to surface Cu (which had bonds to 1 O), 1.87 Å"], "energy_from_the_same_zero_eV": -1.19}], "structure": {"about": "In Å, from the slab's nearest atom, with z along the outward normal.", "cell_ang": [[11.965, 0.0, 0.0], [-5.982, 10.362, 0.0], [0.0, 0.0, 30.0]], "adsorbate": ["Si -1.00 0.66 3.07", "C -0.53 2.46 3.19", "H -0.37 2.92 2.22", "H -1.36 2.98 3.69", "H 0.36 2.60 3.80", "C -2.75 0.42 2.51", "H -3.41 0.66 3.35", "H -2.96 -0.61 2.20", "H -3.02 1.09 1.69", "C -0.83 -0.11 4.76", "H -1.26 -1.11 4.82", "H -1.38 0.52 5.47", "H 0.20 -0.17 5.12", "C 1.56 0.28 2.27", "N 0.18 -0.20 1.95", "C 0.13 -1.66 2.25", "H 1.67 1.32 1.96", "H 2.29 -0.33 1.75", "H 1.75 0.21 3.35", "H -0.88 -2.04 2.09", "H 0.43 -1.85 3.29", "H 0.82 -2.19 1.59"], "nearest_atoms_of_the_slab": ["Cu 0.00 0.00 0.00", "O 0.02 3.08 0.14", "O 3.47 -1.43 0.10", "Cu 2.00 -2.25 -0.57", "O -2.86 -2.13 0.25", "O -3.03 1.36 -0.84", "O 0.45 -3.22 -0.80", "Cu -1.28 -2.65 -0.46", "Cu 3.49 0.25 -0.57", "Cu -3.02 -0.47 -0.49", "Cu 1.63 2.64 -0.57", "Cu -1.48 2.27 -0.42", "Cu -4.31 2.61 -0.41", "Cu -0.10 4.77 -0.49", "O 3.37 2.08 -0.80", "Cu 0.44 -5.00 -0.34", "Cu -4.35 -2.92 -0.36", "O 0.09 0.12 -1.87", "O -5.54 3.69 0.33"]}}, "orbital_levels_from_the_vacuum_eV": {"about": "A thin slab's edges differ from a thick crystal's, and may be those of either face. An empty level within 1.2 eV of the vacuum is left out.", "r²SCAN+rVV10": {"clean_slab_over_the_whole_zone": {"highest_filled": -5.16, "lowest_empty": -4.29}, "free_adsorbate": {"highest_filled": -4.97}, "with_the_adsorbate_on_the_mesh": {"highest_filled": -4.0, "lowest_empty": -3.1, "shares_of_those_on_the_adsorbate": [0.0, 0.01]}}, "HSE06": {"clean_slab_over_the_whole_zone": {"highest_filled": -5.8, "lowest_empty": -3.76}, "free_adsorbate": {"highest_filled": -5.67}, "with_the_adsorbate_on_the_mesh": {"highest_filled": -4.67, "lowest_empty": -2.6, "shares_of_those_on_the_adsorbate": [0.0, 0.02]}}}, "runs_below": "They are those on the slab with its adsorbate, and any that ran out of memory. The references' had like inputs, and are left out with their warnings. The first steps were stopped after six on purpose, which our DFT code can call a failure.", "run_times": ["relaxations with a learned potential, and not DFT (118 atoms): 23 s on one shared H100.", "search for poses with the learned potential PET-MAD-S 1.6.0 and D3 (118 atoms): 1,613 s on 16 vCPUs (AMD EPYC).", "r²SCAN+rVV10 first steps from several poses in our DFT code, 3 runs (118 atoms): 340 to 708 s each on 8 vCPUs (AMD EPYC).", "r²SCAN+rVV10 relaxation in our DFT code, 5 runs (118 atoms): 51 to 373 s each on 8 vCPUs (AMD EPYC, Intel Xeon).", "r²SCAN+rVV10 single point in our DFT code, 2 runs (118 atoms): 290 to 389 s each on 8 vCPUs (AMD EPYC).", "run in our DFT code that needed more memory: 250 s on 8 vCPUs (AMD EPYC).", "r²SCAN+rVV10 single point in our DFT code (118 atoms): 144 s on 16 vCPUs (AMD EPYC).", "rev-vdW-DF2 and RPBE single points in our DFT code (118 atoms): 77 s on 8 vCPUs (AMD EPYC).", "HSE06 single point in our DFT code (118 atoms): 27 s on one H200.", "ωB97M-V single point in our DFT code (118 atoms): 41 s on one H200."]}